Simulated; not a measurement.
{"formula": "Na4HoNp3N8", "space_group": "C2/m", "property": "magnetic ground state among collinear orders", "method": {"name": "r²SCAN", "program": "our DFT code", "known_error": "On compounds of Ce, Yb and the actinides in our tests, it told rightly whether a magnet has a net moment or is an antiferromagnet in 29 of 41, and gave moments to 30 of 43 that have no magnetic order."}, "notes": ["The moments are spins alone, and a site's is that within a sphere whose radius is about 0.4 of its atom's shortest bond.", "A label such as Np2 counts that element's sites, in the structure's order.", "The values with spin–orbit coupling rest on a further run, with no atom moved and the spins started along c. All the others leave it out. That run, and the one without it on the same k-points, are VASP's in r²SCAN, since our DFT code can't add it with our PAW files that hold 4f electrons in the core. VASP's hold them there too. A small change in an actinide's spin doesn't show that the coupling matters little.", "The polarisation is averaged over about 0.1 eV.", "Ho is calculated as trivalent, with its 4f electrons held in the core, so their moment and levels are left out. Its PAW file is pslibrary's, regenerated with an added f projector that was set by agreement with VASP.", "A partly filled 5f shell has several states in r²SCAN, and a calculation can end in one that is up to 0.1 eV per atom above the lowest, with another gap and another ranking of the magnetic orders. In our tests, r²SCAN's volumes for metals with moments on uranium, plutonium or americium ran from 6% too small to 15% too large. An order of the 5f electrons can distort a crystal far more here than it really does: in our tests it strained a cubic one by 3.5%.", "The moments on neptunium are the spins alone, without the orbital moment, which opposes the spin and is usually as large or larger. The real moments on neptunium, and their order, may be quite different, and in many such metals they vanish.", "The ground state's band edges weren't searched for again with spin–orbit coupling, so its gap with that may be too wide. The ground state's two gaps alone don't show whether spin–orbit coupling has inverted the bands.", "The ground state's values with spin–orbit coupling are our DFT code's without it, plus the changes that VASP finds in r²SCAN, since our DFT code can't add it with our PAW files that hold 4f electrons in the core.", "r²SCAN can give a metal moments that are too large, or that the real one lacks, and can choose the wrong order."], "caution": "Some of these results are doubtful; see the notes after them.", "structure": {"cell": {"a": 11.824, "b": 6.955, "c": 6.931, "beta": 125.59}, "sites": [["Na", "2a", 0, 0, 0], ["Na", "2b", 0, 0.5, 0], ["Na", "4f", 0.25, 0.25, 0.5], ["Ho", "2c", 0, 0, 0.5], ["Np", "2d", 0, 0.5, 0.5], ["Np", "4e", 0.25, 0.25, 0], ["N", "4i", 0.2398, 0, 0.7959], ["N", "4i", 0.2821, 0, 0.255], ["N", "8j", 0.0299, 0.2643, 0.7438]], "relaxed_in": "r²SCAN", "starting_structure": "a calculated one from the Alexandria database"}, "values": {"magnetic_order_without_4f_moments": "ferrimagnetic", "kind_of_order_is_decided_in_this_method": false, "net_moment_without_4f_moments_μB_per_formula_unit": 2.0, "magnetisation_without_4f_moments_T": 0.1, "site_moments_without_4f_moments_μB": {"Np2": 1.53, "Np1": -1.08, "N1": -0.13, "N3": -0.04}, "spin_polarisation_at_fermi_level_percent_without_4f_moments": 100, "whole_band_gap_of_the_insulating_spin_eV": 1.37, "with_spin_orbit": {"sizes_of_spin_moments_without_4f_moments_μB": {"Np": {"from": 1.01, "to": 1.39}}, "net_spin_moment_without_4f_moments_μB_per_formula_unit": 1.8}, "without_it_on_the_same_k_points": {"sizes_of_spin_moments_without_4f_moments_μB": {"Np": {"from": 1.1, "to": 1.54}}, "net_spin_moment_without_4f_moments_μB_per_formula_unit": 2.0}, "list_of_orders_from_another_structure_or_filling": [{"order": "the ground state's order (spins opposed in 2/3 of the Np–Np pairs at 3.45 Å, 2/3 at 5.95 Å and 2/3 at 5.98 Å)", "energy_meV_per_magnetic_atom": -10.0}, {"order": "spins opposed in 2/3 of the Np–Np pairs at 3.45 Å, 1/3 at 5.95 Å and 2/3 at 5.98 Å", "energy_meV_per_magnetic_atom": -10.0}, {"order": "spins opposed in 1/3 of the Np–Np pairs at 3.45 Å, 1/3 at 5.95 Å and 2/3 at 5.98 Å", "energy_meV_per_magnetic_atom": -9.9}, {"order": "parallel spins", "energy_meV_per_magnetic_atom": 0}]}, "ground_state": {"method": "r²SCAN", "program": "our DFT code", "energy_above_hull_meV_per_atom": 0}, "notes_on_the_results": {"notes": ["By their coarse meshes of k-points, the list's energies can be several meV off.", "The runs in the list of orders had another structure, spin state or filling of the orbitals than the ground state, so their energies don't measure the coupling of its spins.", "The crystal's relaxation began in space group R-3m with 16 atoms in the primitive cell, and didn't keep that symmetry.", "The magnetic order is undecided, since the lowest states are too close to rank with confidence. One of them has a net moment of 4.0 μB per formula unit, and the values are for another. Spins are opposed in all of the Np1–Np2 pairs at 3.44 Å and in none of the Np2–Np2 pairs at 3.48 Å.", "This is the lowest state found from eight collinear starts. The list's distances and energies, per Np, are from rougher runs with fewer k-points, on the structure to which parallel spins first relaxed. With the two compared states relaxed and with the full k-points, this state lies 2.9 meV per Np below parallel spins. The list leaves out further states, from +0.9 up.", "Parallel spins gain 25 meV per Np by a distortion that changes the crystal's symmetry, to which an opposed order led, and the comparison allows for that. Much of that gain may come from another filling of the f orbitals, and not from the atoms' moves.", "It is a half-metal, with its gap in the minority spin. DFT can miss strong correlation in the 5f bands of neptunium, so the real states at the Fermi level may be quite different.", "The ground state's bands, in r²SCAN, touch or overlap only slightly, and that functional can close a real gap."]}}